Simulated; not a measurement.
{"formula": "KLiN2H4S2O6", "space_group": "P2_1", "property": "effective masses", "method": {"name": "r²SCAN without spin–orbit coupling or phonons, as the bare bands' conductivity masses, averaged over each edge's carriers at 300 K", "program": "The DFT code and BoltzTraP2 26.3.1", "known_error": "We have no test on bands as narrow as its holes', whose masses depend strongly on the functional, and whose real carriers often hop as small polarons, while in our tests the electrons' masses of 12 semiconductors were 8% off HSE06's."}, "notes": ["A carrier's mass is the harmonic mean over directions.", "The distance to the next band is the least at one k-point, among the states within 0.1 eV of the edge.", "A density-of-states mass gives the effective density of states at 300 K, and can lie under the conductivity mass where a band isn't parabolic.", "Coordinates of k are in the reciprocal axes of the conventional cell.", "The remaining notes are on the crystal's structure and ground state.", "The gap in r²SCAN is typically 20 to 30% too narrow, by our tests."], "values": {"electron_mass_mₑ": 0.58, "electron_masses_by_direction_mₑ": {"at 8° from a": 0.57, "along b": 0.58, "at 8° from the normal to the ab plane": 0.6}, "electron_density_of_states_mass_mₑ": 0.58, "effective_density_of_conduction_states_at_300_K_per_cm3": 1.1e+19, "conduction_bottom_at": "Γ", "distance_to_the_next_conduction_band_eV": 1.63, "hole_mass_mₑ": 16, "hole_masses_by_direction_mₑ": {"at 20° from a": 11, "along b": 16, "at 20° from the normal to the ab plane": 26}, "hole_density_of_states_mass_mₑ": 9.8, "effective_density_of_valence_states_at_300_K_per_cm3": 7.7e+20, "valence_top_at": "zone-boundary point k = (0.5, 0, 0)", "distance_to_the_next_valence_band_eV": 0.0}, "structure": {"cell": {"a": 5.18, "b": 8.461, "c": 8.836, "beta": 105.15}, "sites": [["K", "2a", 0.2039, 0, 0.0379], ["Li", "2a", 0.0979, 0.6892, 0.6581], ["N", "2a", 0.4128, 0.3092, 0.7375], ["N", "2a", 0.4462, 0.4518, 0.4266], ["H", "2a", 0.3268, 0.5476, 0.4291], ["H", "2a", 0.3569, 0.9827, 0.5408], ["H", "2a", 0.46, 0.3397, 0.6356], ["H", "2a", 0.4897, 0.2011, 0.7771], ["S", "2a", 0.0857, 0.308, 0.7055], ["S", "2a", 0.3608, 0.3701, 0.25], ["O", "2a", 0.0022, 0.4734, 0.6789], ["O", "2a", 0.0339, 0.7116, 0.4337], ["O", "2a", 0.0334, 0.243, 0.8465], ["O", "2a", 0.0777, 0.3307, 0.2264], ["O", "2a", 0.4033, 0.4822, 0.1333], ["O", "2a", 0.4727, 0.7288, 0.738]], "relaxed_in": "r²SCAN", "starting_structure": "a measured one from the Crystallography Open Database"}, "ground_state": {"method": "r²SCAN", "program": "dft", "energy_above_hull_meV_per_atom": 74, "magnetic_order": "none"}, "run_times": {"this_property": ["r²SCAN single point with band energies, 5 runs (32 atoms, 24 k-points): from 22 s (bands at 48 k-points) to 49 s (bands at 320 k-points) on 16 vCPUs (AMD EPYC), summing to 2.9 min.", "BoltzTraP2, band interpolation and Boltzmann transport (32 atoms, 9 bands, 360 irreducible k-points): 4 s on 4 vCPUs (Intel Xeon).", "Together these used 47 vCPU-minutes."]}}